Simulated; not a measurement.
{"formula": "ScGeSbO6", "space_group": "P4_2nm", "property": "point defect", "of": {"defect": "Tb on Sc's site"}, "method": {"name": "HSE06 supercell at one k-point, with the atoms held where r²SCAN left them after a search in PBEsol, and corrected for its size, with the 4f electrons of Tb held in the core, as many as Tb³⁺ has", "program": "VASP 6.6.1, with our DFT code for the band gap and the permittivities, and pydefect 0.10.1 for the correction", "known_error": "This sort of defect wasn't checked systematically, but donors' levels deeper than 0.1 eV were 0.3 eV from measured ones on average, and anion vacancies' 0.5 eV; any level at which the 4f shell of Tb gains or loses an electron is missing, and so is any charge that needs one."}, "notes": ["Charges from +2 to −2 were calculated, in a supercell of 90 atoms whose images lie 10.3 Å apart. There, at one mean-value k-point, away from Γ, VASP relaxed 15 defect structures with PBEsol, and then, with r²SCAN, the best at each charge that the defect held. A relaxation stops, often at its first step in the second functional, once it is predicted to gain under 4 meV more in the first or 8 meV in the second, and that gain is counted. One that runs out of steps may have up to 50 meV left. The size correction (after Kumagai and Oba) uses a static permittivity of 12.4 to 14.9 by axis.", "The 4f electrons of Tb are held in the core, so any band edge, level or trapping that they would bring is left out.", "An electron that might trap itself beside it wasn't sought. Only the nearest neighbours are listed, so longer bonds may be left out.", "The remaining notes are on the crystal's structure and ground state.", "The gap in r²SCAN is typically 20 to 30% too narrow, by our tests."], "caution": "Some of these results are doubtful; see the notes after them.", "values": {"host_band_gap_eV": 3.79, "stable_charges": [0], "further_charges_may_be_stable": true, "transition_levels": []}, "structure": {"cell": {"a": 4.631, "c": 9.16}, "sites": [["Sc", "2a", 0, 0, 0], ["Ge", "2a", 0, 0, 0.332], ["Sb", "2a", 0, 0, 0.6668], ["O", "4c", 0.184, 0.184, 0.4934], ["O", "4c", 0.1955, 0.1955, 0.1784], ["O", "4c", 0.2069, 0.2069, 0.8257]], "relaxed_in": "r²SCAN", "starting_structure": "a calculated one from the Alexandria database"}, "ground_state": {"method": "r²SCAN", "program": "our DFT code", "energy_above_hull_meV_per_atom": 48, "magnetic_order": "none"}, "notes_on_the_results": {"notes": ["VASP then ran HSE06 on two of the defect's structures and on the perfect cell, with the atoms held. Those are the states that were stable in r²SCAN or might become so, and the hybrid hasn't tested any other charge. The valence-band top is the perfect cell's highest level, moved by r²SCAN's step from its k-point to the true top, and the gap of 3.8 eV is HSE06's by our DFT code. These values leave out spin–orbit coupling, which hardly changes the ground state's gap.", "The study in r²SCAN has these doubts. A hole traps itself beside it by 0.29 eV, and in the perfect crystal by 0.27 eV, so the defect hardly binds it, and the energy and levels at a charge of +1 aren't counted. The hybrid ran only on its structures, so a level beside a charge of +1 isn't settled here either.", "The defect is neutral at every Fermi level, with no level found in the gap. No positive state was found to be stable in the gap (though the crossing (+1/0) lies only 0.07 eV inside the valence band). No negative state was found to be stable in the gap.", "Counting from the valence-band top, the study from r²SCAN's energies, in the same gap, has (+1/0) at 0.30 eV. That study's energy at a charge of +1 isn't plain r²SCAN's, whose self-interaction tends to spread a carrier. The trapped hole's energy is taken from its orbital, as calculated in the same structure without that carrier. Not all of that study's levels are settled.", "At a charge of 0, it has 6 O at 2.17 to 2.22 Å, where Sc had 6 O at 2.08 Å.", "HSE06 often makes so wide a gap too narrow, by a few tenths of an eV or, in the widest, by over 2 eV, so levels may lie further from one edge or both than is given, and one just inside the true gap may be missed.", "The remaining notes are on the crystal's structure and ground state.", "The crystal lies 48 meV per atom above another structure of this formula, one from our own calculations in space group P321."]}, "run_times": {"this_property": ["Our DFT code, r²SCAN single point (18 atoms, 75 k-points): 6 s on 4 vCPUs (AMD EPYC).", "Our DFT code, HSE06 single point (18 atoms, 75 k-points): 30 s on 16 vCPUs (AMD EPYC).", "Our DFT code, r²SCAN single point with band energies (18 atoms, 128 k-points, bands at 4 k-points): 9 s on 4 vCPUs (AMD EPYC).", "Our DFT code, r²SCAN DFPT Γ-point phonons, permittivity and Born charges with their ground state (18 atoms, 64 k-points, further k-points of its own for the field's response): 41 s on 16 vCPUs (AMD EPYC).", "pydefect, finite-size charge corrections, 17 runs: 2 to 5 s each on 4 vCPUs, summing to 41 s.", "Its runs, timed or not, include those on the perfect crystal, and the semilocal search for the defect's structures."]}}